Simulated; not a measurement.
{"formula": "BeSnSb2", "space_group": "I-42d", "property": "quasiparticle band gap", "method": {"name": "G₀W₀ from HSE06, without phonons or spin–orbit coupling", "program": "dft", "known_error": "In our tests on six crystals whose gaps in r²SCAN are too narrow to start from, G₀W₀ from HSE06 without spin–orbit coupling was 0.1 to 0.5 eV wider than the measured gap."}, "notes": ["Spin–orbit coupling on Sb and Sn can narrow the gap by tenths of an eV or more where their p or d states form a band edge, above all a degenerate one.", "The DFT code gives the quasiparticle levels, and our own scripts extrapolate them in plane waves and k-points and interpolate them onto a denser mesh of k-points.", "Coordinates of k are in the reciprocal axes of the conventional cell."], "caution": "Some of these results are doubtful; see the notes after them.", "structure": {"cell": {"a": 6.054, "c": 12.141}, "sites": [["Be", "4a", 0, 0, 0], ["Sn", "4b", 0, 0, 0.5], ["Sb", "8d", 0.1978, 0.25, 0.125]], "relaxed_in": "r²SCAN+rVV10", "starting_structure": "a calculated one, made by putting other elements into a structure from the Materials Project or the Crystallography Open Database and relaxing it with the learned potential PET-OMat"}, "values": {"band_gap_eV": 0.81, "gap_type": "indirect", "valence_top_at": "Γ", "conduction_bottom_at": "near k = (0, 0, 0.75)", "least_direct_gap_eV": 0.99, "least_direct_gap_at": "Γ", "numerical_error_eV": 0.07, "quasiparticle_weight_at_valence_top": 0.79, "quasiparticle_weight_at_conduction_bottom": 0.79, "gap_between_the_same_states_in_HSE06_eV": 0.56, "gap_between_the_same_states_with_bare_exchange_eV": 4.4, "band_gap_with_spin_orbit_eV": null}, "ground_state": {"method": "r²SCAN+rVV10", "program": "dft", "energy_above_hull_meV_per_atom": 0, "band_gap_eV": 0.23, "band_gap_with_spin_orbit_eV": 0.0, "magnetic_order": "none"}, "notes_on_the_results": {"notes": ["On 75 k-points, with the screening and the empty bands cut off at 100 eV, G₀W₀'s gap is an unconverged 0.67 eV. Extrapolating the mesh, from 32 and 75 points, changes that by +0.05 eV. Extrapolating the basis, by runs with harder PAW files and cutoffs of up to 260 eV on a coarser mesh, and by a remainder that is fitted to higher cutoffs in small cells, changes it by +0.10 eV. An edge lies between the mesh's points, where the correction is interpolated. The numerical error is about ±0.07 eV, mostly from the basis.", "The gap with spin–orbit coupling isn't given as a value. The coupling leaves r²SCAN with a least direct gap of 0.27 eV, too narrow to rule out an inversion of the bands. Adding its shifts all the same would leave 0.61 eV, which may be far out. If the bands are inverted, the shifts go to the wrong states, and that figure is too wide by about twice r²SCAN's inverted gap."]}, "run_times": {"this_property": ["G₀W₀@HSE06 quasiparticle energies with their ground state, 2 runs (8 atoms, 551 bands, 100 eV screening cutoff): 28 s (4 k-points) and 2.4 min (32 k-points) on 4 vCPUs (AMD EPYC).", "G₀W₀@HSE06 quasiparticle energies with their ground state, 4 runs (8 atoms): from 32 s (4 k-points, 611 bands, 105 eV screening cutoff) to 71 s (4 k-points, 2,186 bands, 260 eV screening cutoff) on 16 vCPUs (AMD EPYC), summing to 3.6 min.", "r²SCAN+rVV10 single point with band energies, 2 runs (8 atoms, 5×5×5 k-mesh): 9 s (bands at 3 k-points) and 11 s (bands at 11 k-points) on 4 vCPUs (AMD EPYC).", "r²SCAN single point, 2 runs (8 atoms): 7 s (75 k-points) and 21 s (200 k-points) on 4 vCPUs (Intel Xeon).", "r²SCAN single point with band energies (8 atoms, 5×5×5 k-mesh, bands at 71 k-points): 8 s on 16 vCPUs (AMD EPYC).", "r²SCAN single point with band energies, 4 runs (8 atoms): from 7 s (5×5×5 k-mesh, bands at 9 k-points) to 15 s (5×5×5 k-mesh, bands at 6 k-points) on 4 vCPUs, summing to 43 s.", "r²SCAN+SOC single point with band energies (8 atoms, 75 k-points, with a search for the band edges over many further k-points): 14 s on 16 vCPUs (AMD EPYC).", "r²SCAN+SOC single point with band energies (8 atoms, 75 k-points, bands at 8 k-points): 25 s on 4 vCPUs (AMD EPYC).", "Together these used 83 vCPU-minutes."]}}